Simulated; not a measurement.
{"formula": "Na2Ti3O7", "space_group": "P2_1/m", "property": "the gap, split-off energies, and Rashba and valley splittings of an insulator", "method": {"name": "a study of the band edges with spin–orbit coupling, starting from the crystal as relaxed in r²SCAN", "program": "dft", "settings": {"functional": "r2SCAN"}, "run_in": "r²SCAN with spin–orbit coupling", "as_run": ["The DFT code calculated the crystal again in r²SCAN with spin–orbit coupling, self-consistently and with no atom moved."], "in_general": "The DFT code finds the band edges self-consistently with spin–orbit coupling, on the ground state's structure. A Rashba or other linear coefficient is half the slope at which the spins' branches part, from where time reversal joins them. In r²SCAN, split-off energies lie typically 5% under the measurements in Carrier and Wei (arXiv:cond-mat/0403409). One giant Rashba splitting matches Sakano's photoemission (arXiv:1205.3005). The gaps are too narrow. The DFT code gives the levels and spins. Our own scripts take their differences and slopes, and take the crystal field out of a split-off energy by Hopfield's model."}, "notes": ["The DFT code calculated the crystal again in r²SCAN with spin–orbit coupling, self-consistently and with no atom moved.", "The crystal has an inversion, which with time reversal keeps every level twofold, so no band's spins are split."], "values": {"band_gap_with_spin–orbit_coupling_in_r²SCAN_in_eV": 3.57, "split-off_energy_of_the_valence_edge_in_r²SCAN_in_eV": null, "spin_splitting_at_the_valence_edge_in_r²SCAN_in_meV": 0, "linear_coefficient_of_the_valence_edge's_spin_splitting_in_r²SCAN_in_eV_Å": 0, "share_of_Rashba's_pattern_in_the_valence_edge's_spins_in_r²SCAN_in_%": 0, "share_of_the_valence_edge's_spins_on_one_axis_in_r²SCAN_in_%": null, "overall_share_of_the_valence_edge's_spins_on_one_axis_in_r²SCAN_in_%": null, "split-off_energy_of_the_conduction_edge_in_r²SCAN_in_eV": null, "spin_splitting_at_the_conduction_edge_in_r²SCAN_in_meV": 0, "linear_coefficient_of_the_conduction_edge's_spin_splitting_in_r²SCAN_in_eV_Å": 0, "share_of_Rashba's_pattern_in_the_conduction_edge's_spins_in_r²SCAN_in_%": 0, "share_of_the_conduction_edge's_spins_on_one_axis_in_r²SCAN_in_%": null, "overall_share_of_the_conduction_edge's_spins_on_one_axis_in_r²SCAN_in_%": null, "valley_splitting_of_the_valence_edge_in_r²SCAN_in_meV": 0}, "structure": {"cell": {"a": 8.551, "b": 3.784, "c": 9.137, "beta": 101.72}, "sites": [["Na", "2e", -0.0015, 0.25, 0.1585], ["Na", "2e", 0.1811, 0.25, 0.5854], ["Ti", "2e", 0.5313, 0.25, 0.2802], ["Ti", "2e", 0.6473, 0.25, 0.985], ["Ti", "2e", 0.7496, 0.25, 0.6763], ["O", "2e", 0.3034, 0.25, 0.3171], ["O", "2e", 0.415, 0.25, 0.0436], ["O", "2e", 0.5153, 0.25, 0.7535], ["O", "2e", 0.6497, 0.25, 0.4626], ["O", "2e", 0.7189, 0.25, 0.1876], ["O", "2e", 0.8255, 0.25, 0.9087], ["O", "2e", 0.9445, 0.25, 0.6532]], "relaxed_in": "r²SCAN", "starting_structure": "a measured one from the Crystallography Open Database"}, "notes_on_the_results": {"notes": ["Band gap with the coupling: 3.57 eV, indirect, from a point near k = (0, 0.04, 0) to the zone-boundary point k = (0, 0, 0.5), against 3.57 eV without it. At the valence edge's k-point the direct gap is only 30 meV wider. Here k is in the reciprocal axes of the conventional cell.", "Without the coupling, neither edge is a threefold level that lies clear of the other bands, so no split-off energy is given."]}, "run_times": {"this_calculation": ["r²SCAN+SOC single point with band energies (24 atoms, 36 k-points, with a search for the band edges over many further k-points): 9.6 min on 16 vCPUs (AMD EPYC)."]}}